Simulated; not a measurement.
{"defect": "a vacancy of O", "place": "7.5 Å from the electrode's outer plane at interface 2, in the monoclinic HfO₂", "stack": "monoclinic HfO₂(001) between Ti₃AlC(001) electrodes", "series": ["A vacancy of O (3-fold in the interior), in a stack of monoclinic HfO₂(001) between Ti₃AlC(001) electrodes, by its depth"], "model": "The clean cell has 276 atoms and an area of 132 Å², with sides of 11.5 and 11.6 Å. It repeats the electrode and the oxide with no vacuum, so it's a shorted capacitor with two interfaces, whose outer planes of metal are 18.8 Å apart. The electrode is 5 atomic planes of cubic antiperovskite Ti₃AlC(001), ending in its planes of Ti and Al, as a stand-in for TiAlC. It's strained by −1.7% and −3.0% in the plane, to fit the oxide, which has r²SCAN's lattice. The oxide has its exact formula, with no further oxygen for the electrode. From interface 1 to 2, its planes of 10 cations have 10, 20, 20, 20, 20, 20 and 10 O atoms before, between and after them. The learned potential PET-MAD annealed its faces from 2200 K, with springs that kept the electrode whole and the layers from mixing. r²SCAN took the lowest of 2 such stacks, tried 14 local disturbances on it (none of the last round lowered it by over 0.06 eV), and relaxed its atoms and period. It is one model, and a real interface has many structures.", "method": "Plane-wave PAW DFT, with waves that fade out about a cutoff of 510 eV and end at 561, a shifted 2×2×1 k-mesh and 0.2 eV of Gaussian smearing, extrapolated to none. The meta-GGA r²SCAN and the screened hybrid HSE06 each relaxed all the atoms, and the meta-GGA LAK is a single point on r²SCAN's structures. Each functional's last run had a search for lower electronic states, and a free spin unless a note says otherwise. A hybrid gives the oxide the widest gap of these, and is the least suited to the metal. The learned potential PET-MAD relaxed 9 starts at this site. r²SCAN relaxed 1 of the resulting forms and the unrelaxed site, and then the lowest with its ions moved as for a higher and a lower charge. HSE06 began from r²SCAN's lowest, from any near rival of another charge, from the unrelaxed site, and with those moves if a level lay near the Fermi level. Before r²SCAN's lowest form was chosen, another learned potential relaxed 64 distortions of the best so far, which gave no new form to try. The lattice is the clean stack's. Every formation energy includes r²SCAN's step to a 4×4×1 mesh, which is −0.00 eV. The oxide's band edges are its bulk's in the same functional, lined up by the potential at its inner atoms. The cell is neutral, so any charge on the defect comes from the electrodes, whose Fermi level sets it. Every value is for this cell's 7.5 × 10¹³ defects per cm², with no correction to a lone defect. Inside the oxide that density favours smaller charges, lowers a positive defect's levels and raises a negative one's. No value has vibrations or temperature.", "known_errors": "Against 10 measured barriers for electrons, in stacks with stoichiometric interfaces, HSE06 was 1.34 eV off on average (42% of their size), mostly too low. That failed our check, as it did no better between like cases than predicting no change. Against 8 measured barriers for electrons, in stacks with oxidised interfaces, HSE06 was 0.80 eV off on average (25% of their size), mostly too low. That failed our check, as it did no better between like cases than predicting no change. A defect's shift of the barrier had the measured sign in 9 of 9 cases in HSE06, as a median over sites, though 7 of those medians were under 0.1 eV. No formation energy or size of a shift was checked. Where this model's barriers differ from a real gate's, a defect inside the oxide can take another charge there, and its energy differs by about its charge times that. In r²SCAN, doubling the cell's area (at one k-point) lowered the formation energies of charged defects inside the oxide by 0.07 to 0.21 eV in HfO₂ (four cases, averaging 3.5% of their mean size) and by 0.4 to 0.5 eV in SiO₂ (three, 23%). It moved two in amorphous Al₂O₃ by −0.1 and +0.7 eV, the second of which had rebuilt the small cell's glass, and two at an interface by up to 0.06 eV. A harder search, from other random starts, agreed within 0.02 eV in 22 of 23 sampled cases, and lowered one O vacancy in a glass by 1.4 eV (23%). Both used only PET-MAD. Further starts from another learned potential lowered 5 of 50 cases by over 0.1 eV, by a median of 0.4 eV (19%) and up to 4.8, and the method says whether this case had those. No search annealed, so a lower form can still be missed, above all in a glass.", "notes": ["With a free spin HSE06 makes a false magnet of this electrode (0.12 μB on its average atom), which its values here include.", "In LAK the spins of far atoms differ from the clean stack's, which adds noise to that energy."], "conventions": "A formation energy exchanges atoms with O₂ molecules. Edges and peaks count from the Fermi level, and the near atoms' places from the defect, with z rising through the oxide from interface 1 to 2. The barrier runs from the Fermi level to the oxide's conduction edge, and HSE06's is for its own relaxed stack. The bands' shift fades towards a far electrode because the two are shorted. A peak is one in the density of Kohn–Sham states on the oxide's atoms near the defect, between −5 and +2.8 eV, and isn't a charge transition level. An orbital of both spins that lay wholly on those atoms would count as two states. The defect's charge state counts from the clean site, and is inferred from the count of electrons, the spin and the electrode's gain of Bader electrons, where those agree. Other charge states are given if they were found within 0.7 eV in r²SCAN, or 0.35 in HSE06. The electrode's gain is a tenth to four fifths of the charge, since the oxide's polarisation offsets part of it, and its outer layer can take part. The energy of moving this site's O atom elsewhere is the vacancy's formation energy plus that of the O in its new place, in a separate cell with r²SCAN's structure, so the two don't interact. A negative scavenging energy means that the electrode's interior would take it. An O that is added at the interface often takes another's site and pushes that one along it or into the oxide, so its energy depends on this model's structure.", "the_site_in_the_clean_stack_in_r²SCAN": [{"atom": "O211", "bonds_angstrom": ["Hf 2.04", "Hf 2.07", "Hf 2.14"], "bader_charge": -1.35}], "formation_energy_eV": {"HSE06": 6.53, "LAK": 6.77, "r²SCAN": 6.83}, "inferred_charge_state": {"HSE06": "0", "LAK": "0", "r²SCAN": "0"}, "scavenging_energies_eV": {"between the electrode's inner atoms": {"HSE06": 2.54, "LAK": 2.93, "r²SCAN": 2.66}, "in a vacancy of C that the electrode already has": {"HSE06": 1.27, "LAK": 1.61, "r²SCAN": 1.2}}, "moving_its_O_to_the_nearer_interface_eV": {"HSE06": 1.23, "LAK": 1.53, "r²SCAN": 1.43}, "electron_barrier_of_the_clean_interface_eV": {"HSE06": 0.81, "LAK": 0.7, "r²SCAN": 0.58}, "agreement_of_the_functionals": {"formation_energy": "the same sign in all, with a spread of 0.30 eV, or 4% of its mean size"}, "relaxed_structure": {"HSE06": {"bonds_angstrom": {"Hf197": {"O196": 2.05, "O181": 2.09, "O187": 2.16, "O217": 2.16, "O212": 2.18, "O182": 2.34}, "Hf206": {"O192": 2.03, "O226": 2.09, "O190": 2.13, "O216": 2.15, "O220": 2.23, "O186": 2.29}, "Hf227": {"O226": 2.02, "O241": 2.04, "O217": 2.12, "O242": 2.17, "O247": 2.2, "O213": 2.23}}, "distances_across_the_vacancy_angstrom": {"Hf206–Hf227": {"now": 3.3, "clean": 3.31}, "Hf197–Hf227": {"now": 3.38, "clean": 3.44}, "Hf197–Hf206": {"now": 3.81, "clean": 3.91}}, "largest_move_of_a_host_atom_angstrom": {"within 5 Å": 0.09, "beyond": 0.04}, "near_atoms_angstrom": {"Hf197": [-0.44, 1.75, -0.76], "Hf206": [0.94, -1.78, -0.35], "Hf227": [-1.08, -0.33, 1.82], "O217": [-1.86, 1.36, 0.82], "O226": [-0.07, -2.05, 1.46], "O181": [-0.08, 0.76, -2.56], "O241": [0.64, 0.32, 2.7], "O196": [1.54, 2.12, -1.15], "O192": [-0.79, -2.53, -1.11], "O220": [2.63, -0.94, 0.83], "O190": [2.21, -0.78, -1.74], "O213": [-2.74, -1.21, 0.63], "O187": [-2.35, 1.5, -1.74], "Hf235": [2.59, 0.71, 2.18], "O212": [-0.34, 3.43, 0.64], "O225": [2.19, 2.53, 1.43], "Hf203": [-3.61, 0.46, -0.34], "O247": [-1.6, 1.13, 3.39], "O216": [1.82, -3.48, 0.63], "O186": [1.47, -3.25, -2.02], "O242": [-2.39, -1.31, 3.26], "O182": [-0.75, 3.7, -2.02]}}, "r²SCAN": {"bonds_angstrom": {"Hf197": {"O196": 2.06, "O181": 2.09, "O217": 2.15, "O187": 2.16, "O212": 2.18, "O182": 2.33}, "Hf206": {"O192": 2.03, "O226": 2.1, "O190": 2.13, "O216": 2.15, "O220": 2.23, "O186": 2.29}, "Hf227": {"O226": 2.02, "O241": 2.04, "O217": 2.12, "O242": 2.18, "O247": 2.2, "O213": 2.22}}, "distances_across_the_vacancy_angstrom": {"Hf206–Hf227": {"now": 3.3, "clean": 3.32}, "Hf197–Hf227": {"now": 3.38, "clean": 3.43}, "Hf197–Hf206": {"now": 3.82, "clean": 3.92}}, "largest_move_of_a_host_atom_angstrom": {"within 5 Å": 0.09, "beyond": 0.04}}}, "other_minima_without_the_electronic_search": {"r²SCAN": [{"eV_higher": 0.05}]}, "electrons": {"HSE06": {"oxide_edges_nearest_the_defect_in_the_clean_stack_eV": {"valence": -4.84, "conduction": 0.84}, "those_edges_as_the_layer_of_defects_shifts_them_eV": {"valence": -4.83, "conduction": 0.85}, "peaks_that_it_adds_in_that_gap": [{"eV": -1.51, "state": "filled", "states_on_the_near_atoms": 1.8, "mostly_on": ["Hf197", "Hf206", "Hf227"]}], "bader_electrons_gained_by_the_electrode": 0.0, "bader_charges": {"Hf197": 2.29, "Hf206": 2.41, "Hf227": 2.37}, "their_changes_from_the_clean_stack": {"Hf197": -0.49, "Hf206": -0.36, "Hf227": -0.4}, "spin_on_the_near_atoms_muB": 0.0, "shift_of_the_oxide's_bands_eV_by_distance_from_that_interface": {"4 Å": 0.0, "7 Å": 0.01, "10 Å": 0.01, "13 Å": 0.0, "15 Å": 0.0}}, "LAK": {"oxide_edges_nearest_the_defect_in_the_clean_stack_eV": {"valence": -4.11, "conduction": 0.7}, "those_edges_as_the_layer_of_defects_shifts_them_eV": {"valence": -4.11, "conduction": 0.69}, "peaks_that_it_adds_in_that_gap": [{"eV": -1.24, "state": "filled", "states_on_the_near_atoms": 1.8, "mostly_on": ["Hf197", "Hf206", "Hf227"]}], "bader_electrons_gained_by_the_electrode": 0.01, "bader_charges": {"Hf197": 2.27, "Hf206": 2.41, "Hf227": 2.37}, "their_changes_from_the_clean_stack": {"Hf197": -0.51, "Hf206": -0.37, "Hf227": -0.41}, "spin_on_the_near_atoms_muB": 0.0, "shift_of_the_oxide's_bands_eV_by_distance_from_that_interface": {"4 Å": -0.01, "7 Å": -0.01, "10 Å": -0.01, "13 Å": -0.01, "15 Å": 0.0}}, "r²SCAN": {"oxide_edges_nearest_the_defect_in_the_clean_stack_eV": {"valence": -4.01, "conduction": 0.57}, "those_edges_as_the_layer_of_defects_shifts_them_eV": {"valence": -4.02, "conduction": 0.57}, "peaks_that_it_adds_in_that_gap": [{"eV": -1.12, "state": "filled", "states_on_the_near_atoms": 1.7, "mostly_on": ["Hf197", "Hf206", "Hf227"]}], "bader_electrons_gained_by_the_electrode": 0.0, "bader_charges": {"Hf197": 2.25, "Hf206": 2.36, "Hf227": 2.33}, "their_changes_from_the_clean_stack": {"Hf197": -0.48, "Hf206": -0.37, "Hf227": -0.4}, "spin_on_the_near_atoms_muB": 0.0, "shift_of_the_oxide's_bands_eV_by_distance_from_that_interface": {"4 Å": 0.0, "7 Å": -0.01, "10 Å": -0.01, "13 Å": -0.01, "15 Å": 0.0}}}, "run_times": ["search of the defect's forms with the learned potential PET-MAD, 5 runs (275 to 277 atoms): 155 to 555 s each on 16 vCPUs (AMD EPYC).", "relaxation with r²SCAN (276 atoms): 187 s on 16 vCPUs (AMD EPYC).", "single point with r²SCAN, 7 runs (275 to 277 atoms): 1,720 to 3,830 s each on 32 vCPUs (AMD EPYC).", "relaxation with r²SCAN, 23 runs (275 to 277 atoms): 949 to 2,499 s each on 32 vCPUs (AMD EPYC, Intel Xeon).", "relaxations with a learned potential, and not DFT, 5 runs (275 to 277 atoms): 9 to 15 s each on one shared H100.", "single point with r²SCAN, 5 runs (275 to 277 atoms): 71 to 121 s each on one H200.", "single point with HSE06, 6 runs (275 to 277 atoms): 95 to 821 s each on one H200.", "relaxation with HSE06, 3 runs (275 to 276 atoms): 161 to 266 s each on one H200.", "relaxation with HSE06 (275 atoms): 151 s on one H100.", "single point with LAK, 6 runs (275 to 277 atoms): 1,757 to 3,830 s each on 32 vCPUs (AMD EPYC).", "survey of an interstitial's places with the learned potential PET-MAD, 2 runs (277 atoms): 99 to 183 s each on 16 vCPUs (AMD EPYC).", "single point with PBEsol, 5 runs (275 to 277 atoms): 1,294 to 3,371 s each on 32 vCPUs (AMD EPYC, Intel Xeon).", "single point with HSE06, 2 runs (275 to 277 atoms): 108 to 111 s each on one H100.", "single point with r²SCAN (276 atoms): 71 s on one H100."]}